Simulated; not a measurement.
{"formula": "Zr4Ta2Al3C3", "space_group": "C2/c", "property": "orbital make-up of the electronic states", "method": {"name": "r²SCAN, with Löwdin's projections of the states", "program": "our DFT code", "known_error": "In our tests on 61 crystals, our DFT code and VASP agreed within 0.05 eV on a centre and 1 point on a share nine times in ten, but another choice of orbitals often changes a share by 10 to 60% of itself, and typically moves a centre by 0.1 eV, or by 0.3 for an early metal's d and 0.7 for a metal's p."}, "notes": ["Our DFT code projects the states on free atoms' orbitals, made orthogonal by Löwdin's method, and our own script averages over energy, so counts and shares are approximate.", "A shell's centre is the mean energy of the middle 80% of its filled states, over all its element's atoms, and its marks are the means around their 10% and 90% points. Its count includes its share of the bonds, so a formally empty shell has one too.", "Energies are from the Fermi level, and states are counted down to −17 eV. A shell may have gaps between its marks, so its centre is a mean and needn't be a level. Weight in a distant band can pull a mark far out, and the centre too.", "Densities of states are of both spins, and are converged to about 5%, except beside narrow peaks and in dips. Those at the Fermi level are averaged over about 0.1 eV, so beside a steep edge they take in its tail.", "The rest of the states lies in shells that aren't named, such as most elements' outer s, or in no orbital, as between the atoms. Most metals' empty p shells aren't projected on, so their neighbours' counts and shares take in part of that weight.", "These states are calculated without spin–orbit coupling, which would split Ta 5d."], "structure": {"cell": {"a": 9.73, "b": 5.623, "c": 14.515, "beta": 102.97}, "sites": [["Zr", "8f", 0.1146, 0.0788, 0.0935], ["Zr", "8f", 0.2165, 0.0856, 0.4065], ["Ta", "8f", 0.0588, 0.4145, 0.9196], ["Al", "4e", 0, 0.874, 0.25], ["Al", "8f", 0.1454, 0.4378, 0.2489], ["C", "4c", 0.25, 0.25, 0], ["C", "8f", 0.081, 0.257, 0.5001]], "relaxed_in": "r²SCAN", "starting_structure": "a calculated one from the Open Quantum Materials Database"}, "values": {"filled_shells": {"Zr 4d": {"electrons_per_atom": 3.0, "centre_eV": -2.57, "lower_mark_eV": null, "upper_mark_eV": -0.5}, "Ta 5d": {"electrons_per_atom": 3.8, "centre_eV": -2.9, "lower_mark_eV": null, "upper_mark_eV": -0.7}, "Al 3p": {"electrons_per_atom": 2.3, "centre_eV": -2.48, "lower_mark_eV": -6.1, "upper_mark_eV": -0.8}, "C 2p": {"electrons_per_atom": 3.2, "centre_eV": -3.77, "lower_mark_eV": -5.2, "upper_mark_eV": -2.4}}, "states_at_the_fermi_level_per_eV_per_atom": 0.3, "mean_states_per_eV_per_atom_in_ranges_from_the_fermi_level": {"−1.5 to 0 eV": 0.51, "−0.3 to 0 eV": 0.37, "0 to 0.3 eV": 0.29, "0 to 1.5 eV": 0.35}, "shares_at_the_fermi_level_percent": {"Zr 4d": 51, "Ta 5d": 27, "Al 3p": 11, "C 2p": 3, "the rest": 7}, "states_at_the_fermi_level_per_eV_per_atom_of_its_element": {"Zr 4d": 0.46, "Ta 5d": 0.49, "Al 3p": 0.14, "C 2p": 0.039}}, "ground_state": {"method": "r²SCAN", "program": "our DFT code", "energy_above_hull_meV_per_atom": 29, "magnetic_order": "none"}, "notes_on_the_results": {"notes": ["Part of Zr 4d lies far down, among the s bands, which pull its lower mark down to −7.1 eV, so that isn't given as a value.", "Part of Ta 5d lies far down, among the s bands, which pull its lower mark down to −7.3 eV, so that isn't given as a value.", "Within 1.5 eV of the Fermi level the density of states, per eV and atom and averaged over about 0.1 eV, is highest (0.90) at −1.30 eV. It stays above half of that from −2.23 to −0.98 eV, which reaches beyond those 1.5 eV. Within 1.5 eV of the Fermi level it is lowest (0.28) at +0.10 eV."]}, "run_times": {"this_property": ["Our DFT code, r²SCAN single point with density of states (24 atoms, 8×8×8 k-mesh, 14×14×14 k-mesh for the density of states): 3.9 min on 16 vCPUs (AMD EPYC)."]}}